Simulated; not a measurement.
{"film": "amorphous In–Ga–Zn oxide (In:Ga:Zn = 2:1:1)", "defect": "an oxygen vacancy", "method": "Plane-wave PAW DFT in VASP 6.6.1, with the potentials In_d, Ga_d_GW, Zn, O and H, at 450 eV, in a periodic amorphous cell of about 72 metal atoms, made self-consistent at the one k-point (¼, ¼, ¼). Each run begins with a rough one in PBEsol, which in a charged cell gives a BRMIX warning, as it starts from neutral atoms. Every run is a single point at a structure that r²SCAN relaxed in our DFT code, in a cell that a learned potential had quenched. A defect's structure is a minimum from a search about one site. It needn't be the lowest there, nor its charge the stable one. The cell has one defect for about 100 O, and a uniform background cancels any charge. Its O are matched to the perfect film's by the least movement, which also names any vacant site, and a distance from the defect is from the nearest of that site and its H. r²SCAN and LAK are meta-GGAs, and HSE06 is a screened hybrid. A shift is a core electron's binding energy, as XPS sees it, less its element's mean in the perfect cell. An initial-state shift has no hole, and is that of the depth of r²SCAN's 1s level, for the metals too. A shift with the hole comes from the cost in total energy of taking an electron from one atom's O 1s, In 3d, Ga 2p or Zn 2p shell and out of the cell, while the valence electrons relax, without spin, and the atoms and the other core electrons are held. That cost less the 1s level's depth is set against its mean over eight O, or two atoms of that metal, drawn at random from the perfect cell, and the difference is added to the initial-state shift. A defect's cell is aligned with the perfect one on the levels of the half of the atoms that lie furthest from the defect. The atoms described are any hydroxyl's O, the nearest metal to any H on metal and, where electrons are trapped, the nearby metal or pair of metals whose spheres gain most s electrons in r²SCAN. Beside an H, those must also match the metals that hold the electrons in our DFT code. If that leaves no O or no metal, the most changed one is added, which is that within 4 Å whose 1s level the defect moves most, up or down. In, Ga and Zn count as bonded to O within 2.65, 2.35 and 2.5 Å, and to H within 2.45, 2.2 and 2.25, and H to O within 1.3.", "film's_making": "The film is modelled by 8 cubic, periodic and stoichiometric cells of 171 atoms, with no surface and no hydrogen of their own. A learned potential cooled each from a melt, at 10 K/ps from 1,900 to 700 K, at no pressure. r²SCAN relaxed the cells to zero pressure, though a cube keeps a shear stress of about 1 GPa, and aged them: it put a vacancy (neutral, and +2) or a proton at each O, or a hydride beside each metal atom, relaxed, undid that and relaxed again, and kept any form that was over 0.04 eV lower with no O–O or metal–metal bond. A wider search can still find lower ones. A sputtered or ALD film isn't made so, and its structure may differ.", "known_errors": "An initial-state shift can have the wrong sign beside a defect: in our first 450 or so defects, r²SCAN's hole added 0.4 to 1.0 eV at a hydroxyl, and took 0.3 to 1.0 eV from a metal with trapped electrons, 0.2 ± 0.1 from a hydride's metal and 0.1 ± 0.2 from an O beside a vacancy. Beside a charged defect that was alone, with no free carriers, the shifts would be roughly 0.2 eV higher for each positive charge and lower for each negative one, which can be 100% of them, and that isn't added. The few drawn atoms leave the zero of the shifts with a hole unsure by about 0.04 eV, or 8% of a shift of 0.5 eV. In five defects' cells, a cutoff of 600 eV or four k-points moved r²SCAN's shifts by at most 0.01 eV, or 2% of their mean size. Between gases, such shifts were within about 5% of those of PySCF with all electrons, though each metal had only two or three gases. No larger cell was tried, and no second code has repeated a film.", "lab_check": "Against hydroxyls' measured O 1s shifts in eight crystalline hydroxides and oxyhydroxides, r²SCAN's were 14% (0.16 eV) off on average, mostly too small, which passes our bar of 25%. LAK's and HSE06's were 12% off. In amorphous InGaZnO₄, ZnGa₂O₄ and ZnAl₂O₄, seven separations of O 1s from a metal's line, less the same in that metal's own oxide, were 92% (0.23 eV) off in r²SCAN, which misses that bar, though the sources themselves scatter by 0.1 to 0.3 eV. The shifts of metal–metal bonds in GaSe and InSe had the right sign and were 33% too small, but are too few for a test. No shift at a vacancy or a hydride was checked.", "series": "XPS shifts: oxygen vacancies in amorphous In–Ga–Zn oxide (In:Ga:Zn = 2:1:1)", "cell": {"name": "cell 1, site 85", "atoms_with_no_defect": "In36 Ga18 Zn18 O99", "side_Å": 13.07, "film's_density_g/cm³": 6.1}, "charge": "0", "metals_about_the_vacant_site_in_the_perfect_film": "In3Ga", "atoms_within_4_Å_of_the_defect_or_described_below,_by_their_numbers_in_this_cell,_xyz_in_Å": "the vacant site: 0.00 0.00 0.00; In 27: -0.70 -0.67 1.11; In 1: 0.17 -0.95 -1.60; O 91: 1.17 0.75 1.60; O 146: -1.53 1.24 1.06; Ga 50: 1.76 1.58 0.08; O 93: 2.11 0.45 -1.33; O 85: -1.79 0.50 -1.95; In 19: -1.38 2.21 -0.88; O 107: 0.59 2.88 -0.70; O 144: 0.35 -1.81 2.57; Zn 70: 2.31 -1.07 1.97; O 162: 2.05 -2.46 -1.52; O 125: 0.34 -0.05 -3.54; O 72: -2.41 -1.51 2.17; O 169: -0.65 -2.64 -2.75; In 32: 0.59 2.19 3.15; O 102: 3.80 -0.59 0.78", "about_this_form": ["The film doesn't go back once this defect is undone, so its changes include a lasting rearrangement."], "atoms": [{"line": "O 1s of atom 169", "is": "the most changed O within 4 Å", "neighbours_(and_how_many_O_each_metal_has)": "Zn at 1.86 Å (3 O), In at 2.19 Å (5 O), In at 2.28 Å (5 O), In at 2.47 Å (6 O)", "from_the_defect_Å": 3.86, "in_the_perfect_film": "Zn at 1.83 Å (3 O), In at 2.06 Å (5 O), In at 2.17 Å (6 O)", "moved_from_there_Å": 0.57, "initial-state_shift_in_r²SCAN_eV": 0.59, "of_which_the_change_from_the_perfect_film_eV": 0.78, "shift_with_the_hole_eV": {"r²SCAN": 0.32, "LAK": 0.32, "HSE06": 0.31}}, {"line": "In 3d of atom 27", "is": "a metal with a share of the trapped electrons", "neighbours": "O at 2.09, 2.13, 2.18 and 2.41 Å; nearest metal In at 2.86 Å", "from_the_defect_Å": 1.47, "in_the_perfect_film": "O at 2.08, 2.14, 2.20, 2.23, 2.24 and 2.24 Å; nearest metal In at 3.16 Å", "moved_from_there_Å": 1.07, "s_electrons_gained_in_r²SCAN": 0.12, "initial-state_shift_in_r²SCAN_eV": 0.31, "of_which_the_change_from_the_perfect_film_eV": 0.57, "shift_with_the_hole_eV": {"r²SCAN": -0.2, "LAK": -0.23, "HSE06": -0.22}}, {"line": "In 3d of atom 1", "is": "a metal with a share of the trapped electrons", "neighbours": "O at 2.15, 2.19, 2.41, 2.41 and 2.47 Å; nearest metal In at 2.86 Å", "from_the_defect_Å": 1.87, "in_the_perfect_film": "O at 2.05, 2.06, 2.10, 2.26 and 2.27 Å; nearest metal Ga at 3.20 Å", "moved_from_there_Å": 0.47, "s_electrons_gained_in_r²SCAN": 0.1, "initial-state_shift_in_r²SCAN_eV": 0.61, "of_which_the_change_from_the_perfect_film_eV": 0.47, "shift_with_the_hole_eV": {"r²SCAN": 0.08, "LAK": 0.11, "HSE06": 0.05}}], "other_atoms_within_4_Å": {"columns": "the atom (and its neighbours), its distance from the defect in Å, its initial-state shift in r²SCAN, and the change in that from the perfect film, in eV", "rows": ["O 91 (In2GaZn, was In2Ga) 2.13 0.35 0.41", "O 146 (In3, was In4) 2.24 -0.58 0.03", "Ga 50 (4 O, was 5 O) 2.37 0.43 0.23", "O 93 (In2GaZn) 2.53 0.61 0.24", "O 85 (In3Ga, was In2Ga) 2.70 0.00 0.30", "In 19 (5 O) 2.75 0.05 0.48", "O 107 (In2GaZn) 3.02 0.74 0.50", "O 144 (In2GaZn) 3.17 0.13 -0.17", "Zn 70 (5 O, was 4 O) 3.22 -0.06 -0.29", "O 162 (In4) 3.54 0.64 0.29", "O 125 (InGa2) 3.56 0.09 0.10", "O 72 (In3Zn, was In3) 3.58 0.16 0.52", "In 32 (5 O) 3.88 0.46 0.33", "O 102 (InGaZn) 3.92 0.13 0.07"]}, "initial-state_shifts_in_r²SCAN_of_the_cell's_98_O": {"mean_change_from_the_perfect_film_of_the_11_within_4_Å_eV": 0.28, "greatest_eV": {"here": 0.81, "at_the_same_sites_in_the_perfect_film": 1.03}, "number_over_+0.8_eV": {"here": 1, "at_the_same_sites_in_the_perfect_film": 1}}, "mean_seconds_for_one_hole_on_16_vCPUs,_with_the_last_two_starting_from_r²SCAN's_orbitals": {"the start in PBEsol": 239, "r²SCAN": 442, "LAK": 531, "HSE06": 2851}, "run_times": ["r²SCAN ground state, with core levels and field gradients, in VASP, 2 runs (170 to 171 atoms): 657 to 668 s each on 16 vCPUs (AMD EPYC).", "single points with a core hole in r²SCAN, then LAK, then HSE06, in VASP, 3 runs (170 atoms): 3,606 to 4,463 s each on 16 vCPUs (AMD EPYC, Intel Xeon).", "LAK ground state, with core levels and field gradients, in VASP (170 atoms): 578 s on 16 vCPUs (AMD EPYC).", "HSE06 ground state, with core levels and field gradients, in VASP (170 atoms): 3,360 s on 16 vCPUs (Intel Xeon)."]}